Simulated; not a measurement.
{"formula": "ZrO2", "space_group": "Fm-3m", "property": "core-level binding energy in X-ray photoemission", "of": {"line": "Zr 3d5/2"}, "method": {"name": "HSE06 without the valence electrons' spin–orbit coupling, with a core electron taken out of one atom in a supercell of 48 atoms, and the valence electrons relaxed (ΔSCF)", "program": "dft", "known_error": "In our tests without moments, this calculation in HSE06 put 15 measured lines of elements past Ti too low by 0.4 to 2.8 eV, so only differences between one element's crystals should be set against measurements."}, "notes": ["The hole leaves the supercell charged. The DFT code adds 0.48 eV for its periodic images, with the electrons' permittivity of 5.3 that it gives in r²SCAN.", "Counted from the valence band's top, an energy tells as much of that top as of the atom's charge, and a spectrum that is counted from the Fermi level would lie higher.", "The energies are the calculation's own, with no measured line to set their scale. In the supercell, the DFT code's search for a lower state of the electrons was off. Satellites, vibrations and surfaces are left out.", "The remaining notes are on the crystal's structure and ground state.", "A real form can lie above another if it is made at high pressure or temperature. DFT can also misrank two forms, as r²SCAN puts rutile above anatase, and hcp Co above bcc.", "The gap in r²SCAN is typically 20 to 30% too narrow, by our tests."], "values": {"binding_energy_from_the_valence_band_top_eV": 178.66, "counted_from": "the valence band's top"}, "structure": {"cell": {"a": 5.089}, "sites": [["Zr", "4a", 0, 0, 0], ["O", "8c", 0.25, 0.25, 0.25]], "relaxed_in": "r²SCAN", "starting_structure": "a measured one from the Crystallography Open Database"}, "ground_state": {"method": "r²SCAN", "program": "dft", "energy_above_hull_meV_per_atom": 56, "magnetic_order": "none"}, "notes_on_the_results": {"notes": ["The same calculation in plain r²SCAN gives 180.50 eV. Part of that difference is the core's own, and alike in all of the element's crystals.", "The remaining notes are on the crystal's structure and ground state.", "The crystal lies 56 meV per atom above another structure of this formula, a measured one (COD 2300296) in space group P2_1/c."]}, "run_times": {"this_property": ["HSE06 single point (3 atoms, 128 k-points): 6 s on 16 vCPUs (AMD EPYC).", "r²SCAN DFPT permittivity and Born charges with their ground state (3 atoms, 7×7×7 k-mesh, further k-points of its own for the field's response): 7 s on 4 vCPUs (AMD EPYC).", "pydefect, image-charge correction: 2 s on 4 vCPUs (Intel Xeon).", "HSE06 ΔSCF core-level binding energy from a ground state and a spin-polarised core-hole run (48 atoms, 2×2×2 k-mesh): 3.2 min on 16 vCPUs (AMD EPYC).", "r²SCAN single point (3 atoms, 128 k-points): 4 s on 4 vCPUs (AMD EPYC).", "r²SCAN ΔSCF core-level binding energy from a ground state and a spin-polarised core-hole run (48 atoms, 2×2×2 k-mesh): 18 s on 16 vCPUs (AMD EPYC).", "Together these used 59 vCPU-minutes."]}}